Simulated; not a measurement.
{"formula": "AgCrSnSe3", "space_group": "Cmcm", "property": "Mössbauer parameters", "of": {"nucleus": "119Sn"}, "method": {"name": "r²SCAN", "program": "dft", "known_error": "In our tests its isomer shifts missed 27 measured ones by 0.12 mm/s on average, and its splittings were typically a quarter off, and too large for tin(II)."}, "notes": ["The parameters are for atoms at rest. Velocities are for the γ ray of 23.87 keV. The splitting has the sign of eQVzz, for the excited level's tabulated quadrupole moment Q of −132 mb (Stone, IAEA, INDC(NDS)-0833, 2021).", "The hyperfine field rests on the calculated magnetic order, leaves out its orbital and dipolar parts, and isn't given as a value. At Sb in Pd₂MnSb it was 15% too large (Phys. Rev. C 13, OSTI 7362589).", "The isomer shift is against CaSnO₃ or SnO₂, from the density at the nucleus by a straight line that is fitted to the measured shifts of 27 sites. How well it ranks similar crystals hasn't been tested.", "Spin–orbit coupling is left out, which can move the gradients at and beside Sn. In our tests it moved some heavy elements' by next to nothing, and Bi's in Bi₂Se₃ by over half.", "The gradients are those of the magnetic state, whose order, uneven filling of the orbitals or slight distortion can give a site a gradient or an asymmetry that the structure's symmetry forbids.", "The remaining notes are on the crystal's structure and ground state.", "r²SCAN can choose the wrong magnetic order, or give one to a crystal that really has none."], "caution": "The crystal's structure or ground state is in some doubt; see the notes after the results.", "values": {"sites": {"Sn": {"isomer_shift_mm_per_s": 2.75, "quadrupole_splitting_mm_per_s": 1.23, "Vzz_1e21_V_per_m2": -14.7, "asymmetry": 0.27, "Vzz_axis": "along b", "contact_hyperfine_field_T": null}}}, "structure": {"cell": {"a": 3.771, "b": 14.63, "c": 10.288}, "sites": [["Ag", "4c", 0, 0.3225, 0.25], ["Cr", "4a", 0, 0, 0], ["Sn", "4c", 0, 0.6703, 0.25], ["Se", "4c", 0, 0.0372, 0.25], ["Se", "8f", 0, 0.3835, 0.0194]], "relaxed_in": "r²SCAN", "starting_structure": "a calculated one from the Open Quantum Materials Database"}, "ground_state": {"method": "r²SCAN", "program": "dft", "energy_above_hull_meV_per_atom": 56, "magnetic_order": "antiferromagnetic"}, "notes_on_the_results": {"notes": ["At Sn the calculation gives a contact hyperfine field of zero.", "By Löwdin's projections, Sn's valence shell holds 1.69 s and 2.05 p electrons, of which the p orbital along the axis of Vzz holds 0.82 electrons, and the two across it 0.61 each on average. These counts move charge from anions to cations, so they compare only between sites with like neighbours, and to about 0.03 electron. In our tests such counts followed large changes of a gradient, but not always those of about 10%. In a few test crystals an s electron was worth about +3.6 mm/s of shift, and a p electron −0.4.", "The remaining notes are on the crystal's structure and ground state.", "Without a U, the gap in r²SCAN of a compound with moments on an open d shell can be several times too narrow."]}, "run_times": {"this_property": ["r²SCAN single point with electric field gradients (24 atoms, 216 k-points, spin-polarised): 2.1 min on 16 vCPUs (AMD EPYC).", "r²SCAN single point (24 atoms, 216 k-points, spin-polarised): 2.4 min on 16 vCPUs (AMD EPYC).", "Together these used 72 vCPU-minutes."]}}